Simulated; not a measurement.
{"formula": "AlF3", "space_group": "Pm-3m", "property": "surface energy and band edges", "of": {"face": "(1 0 0)", "termination": "half a plane of F, with AlF2 at 1.80 Å beneath it as cut"}, "method": {"name": "r²SCAN on a slab, with HSE06 for the band edges that are marked so", "program": "dft", "known_error": "In our tests on ten faces, ionisation energies were on average 0.4 eV off in HSE06 and 0.8 in r²SCAN, and up to 1.1 and 1.7 too low (MgO), and seven faces' affinities 0.3 and 0.4 eV off on average, and up to 0.9 and 1.2; the surface energy is untested."}, "notes": ["The band edges are the crystal's own, and leave out the face's states in the gap.", "The cut leaves half of one plane on each side, and a face that ends in a whole plane can have very different values.", "The cut breaks 7.7 Al–F (1.80 Å) bonds per nm², for the two new faces together.", "The slab is bare and stoichiometric. A learned potential (PET-OMat) chose its cut and starting positions, from which r²SCAN relaxed it, with its middle held. A reconstruction may have been missed.", "The remaining notes are on the crystal's structure and ground state.", "A real form can lie above another if it is made at high pressure or temperature. DFT can also misrank two forms, as r²SCAN puts rutile above anatase, and hcp Co above bcc.", "The gap of a halide in r²SCAN is typically 25 to 35% too narrow, by our tests."], "caution": "Some of these results are doubtful; see the notes after them.", "structure": {"cell": {"a": 3.596}, "sites": [["Al", "1a", 0, 0, 0], ["F", "3d", 0.5, 0, 0]], "relaxed_in": "r²SCAN", "starting_structure": "a calculated one from the Materials Project", "slab": {"atoms": 48, "thickness_A": 21.6, "surface_cell": {"a": 5.09, "b": 5.09, "gamma": 90.0}}}, "values": {"surface_energy_J_per_m2": 1.01, "ionisation_energy_eV": 12.11, "electron_affinity_eV": 3.45, "ionisation_energy_hse06_eV": 13.27, "electron_affinity_hse06_eV": 3.16, "gap_at_face_eV": 6.51, "filled_surface_states_above_valence_top_eV": 2.15, "tensile_surface_stress_averaged_over_directions_N_per_m": 0.9, "outer_atoms_move_out_from_slab_middle_A": {"F": 0.05}}, "ground_state": {"method": "r²SCAN", "program": "dft", "energy_above_hull_meV_per_atom": 10, "magnetic_order": "none"}, "notes_on_the_results": {"notes": ["The gap is wider than any in our tests, so the band edges may be off by more than in those.", "The remaining notes are on the crystal's structure and ground state.", "The crystal's relaxation began in space group P321 with 12 atoms in the primitive cell, and ended within 0.03 Å of the higher symmetry of space group Pm-3m.", "The crystal lies 10 meV per atom above another structure of this formula, a measured one (COD 1000467) in space group R-3c."]}, "run_times": {"this_property": ["The learned potential PET-OMat, first guess at the structure, which DFT may not use (4 atoms): 8 s on 4 vCPUs (Intel Xeon).", "The learned potential PET-OMat, screening and relaxations of candidate slabs, 3 runs (at most 128 atoms): from 53 s (1 face) to 4.5 min (7 faces) on 16 vCPUs (AMD EPYC), summing to 7.6 min.", "r²SCAN relaxation in a fixed cell, 6 runs (cell with vacuum): from 7 s (32 atoms, 16 k-points, 5 steps) to 38 s (88 atoms, 6 k-points, 6 steps) on 16 vCPUs (AMD EPYC), summing to 1.7 min.", "r²SCAN single point, 10 runs: from 4 s (8 atoms, 112 k-points) to 34 s (32 atoms, 24 k-points, cell with vacuum) on 4 vCPUs (AMD EPYC), summing to 2.8 min.", "r²SCAN single point, 2 runs (9 k-points, cell with vacuum): 20 s (56 atoms) and 23 s (88 atoms) on 16 vCPUs (AMD EPYC).", "r²SCAN single point with band energies, 3 runs (cell with vacuum): from 16 s (48 atoms, 16 k-points, bands at 17 k-points) to 58 s (88 atoms, 9 k-points, bands at 16 k-points) on 16 vCPUs (AMD EPYC), summing to 1.7 min.", "r²SCAN single point with band energies, 2 runs (4 atoms, bands at 1 k-point): 4 s (108 k-points) and 4 s (128 k-points) on 4 vCPUs (AMD EPYC).", "HSE06 single point with band energies (4 atoms, 108 k-points, bands at 1 k-point): 4 s on 16 vCPUs (AMD EPYC).", "HSE06 single point, 3 runs (cell with vacuum): from 41 s (32 atoms, 9 k-points) to 8.0 min (56 atoms, 4 k-points) on 16 vCPUs (AMD EPYC), summing to 9.5 min.", "Together these used 5.9 vCPU-hours.", "These runs were for 3 cuts of its faces together."]}}